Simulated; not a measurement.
{"formula": "MnRhPdGe", "space_group": "I-4m2", "property": "magnetic ground state among collinear orders", "method": {"name": "r²SCAN", "program": "dft", "known_error": "On metals of V to Ni other than oxides and halides in our tests, it told rightly whether a magnet has a net moment or is an antiferromagnet in 82 of 96, made strong magnets' net moments 14% too large on average, and gave moments to 13 of 22 that have no magnetic order. Its competing phases and elements may have used any of our builds. Put on one zero, their energies agreed within 0.13 meV per atom in nine of ten, but about one magnetic run in fifty ended in another state."}, "notes": ["The moments are spins alone, and a site's is that within a sphere whose radius is about 0.4 of its atom's shortest bond.", "Plain r²SCAN's moments in the antiferromagnetic metals that we tested were about right where the measured ones are large, but 1 to 2 μB too high where those are about 2 μB or less. Plain r²SCAN also gives moments, small or large, to many metals that have no magnetic order."], "caution": "Some of these results are doubtful; see the notes after them.", "structure": {"cell": {"a": 4.46, "c": 5.732}, "sites": [["Mn", "2a", 0, 0, 0], ["Rh", "2c", 0, 0.5, 0.25], ["Pd", "2d", 0, 0.5, 0.75], ["Ge", "2b", 0, 0, 0.5]], "relaxed_in": "r²SCAN", "starting_structure": "a calculated one from the Alexandria database"}, "values": {"magnetic_order": "antiferromagnetic", "kind_of_order_is_decided_in_this_method": true, "net_moment_μB_per_formula_unit": 0.0, "site_moments_μB": {"Mn": [3.99, -3.99]}, "list_of_orders_from_another_structure_or_filling": [{"order": "parallel spins", "energy_meV_per_magnetic_atom": 0}, {"order": "the ground state's order (spins opposed in 2/3 of the Mn–Mn pairs at 4.32 Å and 1/3 at 6.11 Å)", "energy_meV_per_magnetic_atom": 1.8}, {"order": "spins opposed in half of the Mn–Mn pairs at 4.32 Å and all at 6.11 Å", "energy_meV_per_magnetic_atom": 11.2}, {"order": "spins opposed in 1/4 of the Mn–Mn pairs at 4.32 Å and half at 6.11 Å", "energy_meV_per_magnetic_atom": 23}]}, "ground_state": {"method": "r²SCAN", "program": "dft", "energy_above_hull_meV_per_atom": 95}, "notes_on_the_results": {"notes": ["By their coarse meshes of k-points, the list's energies can be several meV off.", "The runs in the list of orders had another structure, spin state or filling of the orbitals than the ground state, so their energies don't measure the coupling of its spins.", "The crystal's relaxation began in space group F-43m with 4 atoms in the primitive cell, and didn't keep that symmetry.", "Spins are opposed in half of the Mn–Mn pairs at 4.26 Å and in all at 4.46 Å. The spins form (111) layers 1.4 Å apart, two up and two down. In the usual cubic axes of the undistorted crystal, they are (210) layers.", "This is the lowest state found from six collinear starts. The list's distances and energies, per Mn, are from rougher runs with fewer k-points, on the structure to which parallel spins first relaxed. With the two compared states relaxed and with the full k-points, this state lies 13.7 meV per Mn below parallel spins. The list leaves out further states, from +32 up.", "This order ends lower than in the list, after a relaxation that strains the crystal by up to 6.4%.", "Parallel spins gain 34 meV per Mn by a distortion that changes the crystal's symmetry, to which an opposed order led, and the comparison allows for that."]}}